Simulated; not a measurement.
{"formula": "La3Ag2Ga4", "space_group": "C2/m", "property": "Bader charges", "method": {"name": "r²SCAN, with Bader's analysis of the density", "program": "our DFT code", "known_error": "In our tests on over 100 crystals, our DFT code's and VASP's mean charges of an element differed by 0.01 e in the median, and by about 0.3 e at most, in perchlorates, where our DFT code's match a calculation with all the electrons."}, "notes": ["A Bader charge is not an oxidation state: in a salt it's usually smaller, and in an alloy it also counts how the atoms share the space.", "Our own script averages the atoms' charges, and gives any maximum of the density on a bond between two like atoms of a non-metal or metalloid to those atoms.", "Electrons between the atoms, as in an electride, count as an atom's unless the density has a maximum there."], "values": {"mean_charges_e": {"La": 1.43, "Ag": -0.86, "Ga": -0.64}, "mean_basin_volumes_Å3": {"La": 23.3, "Ag": 25.4, "Ga": 23.3}}, "structure": {"cell": {"a": 11.266, "b": 4.642, "c": 8.784, "beta": 111.32}, "sites": [["La", "2a", 0, 0, 0], ["La", "4i", 0.3278, 0, 0.3419], ["Ag", "4i", 0.3995, 0, 0.7304], ["Ga", "4i", 0.0275, 0, 0.3665], ["Ga", "4i", 0.2579, 0, 0.9236]], "relaxed_in": "r²SCAN", "starting_structure": "a calculated one from the Alexandria database"}, "ground_state": {"method": "r²SCAN", "program": "our DFT code", "energy_above_hull_meV_per_atom": 42, "magnetic_order": "none"}, "run_times": {"this_property": ["Our DFT code, r²SCAN single point with Bader charges (9 atoms, 480 k-points): 18 s on 16 vCPUs (AMD EPYC)."]}}